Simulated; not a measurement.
{"formula": "LaNiAl6", "space_group": "P4/mmm", "property": "electric field gradients and quadrupole couplings", "method": {"name": "r²SCAN", "program": "our DFT code", "known_error": "In our tests on 74 crystals, 83 quadrupole couplings of various elements lay typically 10% from the measured ones, and within 25% four times in five, though small ones can be far off."}, "notes": ["The gradients are for atoms at rest. Vzz is the tensor's principal value of largest size. A coupling is the size of eQVzz/h, for the isotope's tabulated quadrupole moment Q (Stone, IAEA, INDC(NDS)-0833, 2021). A site's number counts its element's sites in the structure's order.", "The gradient at Ni is less sure than the known error says. In our repeats of gradients over 0.3 × 10²¹ V/m² that passed our other checks, our DFT code's and VASP's sizes differed by over a quarter at 17 of 48 sites of Ni and 12 of 44 of Ir, against 4% of all others."], "caution": "Some of these results are doubtful; see the notes after them.", "values": {"sites": {"La": {"Vzz_1e21_V_per_m2": 7.97, "asymmetry": 0.0, "isotope": "139La", "quadrupole_coupling_size_MHz": 39.7, "highest_NQR_line_MHz": 8.51}, "Ni": {"Vzz_1e21_V_per_m2": 0.25, "asymmetry": 0.0, "isotope": "61Ni", "quadrupole_coupling_size_MHz": 0.985, "highest_NQR_line_MHz": 0.493}, "Al1": {"Vzz_1e21_V_per_m2": -0.57, "asymmetry": 0.0, "Vzz_axis": "along c (towards a neighbouring Al)", "isotope": "27Al", "quadrupole_coupling_size_MHz": 2.03, "highest_NQR_line_MHz": 0.61}, "Al2": {"Vzz_1e21_V_per_m2": 2.02, "asymmetry": 0.01, "Vzz_axis": "at right angles to c", "isotope": "27Al", "quadrupole_coupling_size_MHz": 7.18, "highest_NQR_line_MHz": 2.15}}}, "structure": {"cell": {"a": 4.227, "c": 8.319}, "sites": [["La", "1a", 0, 0, 0], ["Ni", "1b", 0, 0, 0.5], ["Al", "2h", 0.5, 0.5, 0.151], ["Al", "4i", 0, 0.5, 0.3421]], "relaxed_in": "r²SCAN", "starting_structure": "a calculated one from the Alexandria database"}, "ground_state": {"method": "r²SCAN", "program": "our DFT code", "energy_above_hull_meV_per_atom": 0, "magnetic_order": "none"}, "notes_on_the_results": {"notes": ["By Löwdin's projections, Al1's p orbital along the axis of Vzz holds 0.79 electrons, and the two across it 0.78 each on average; Al2's p orbital along the axis of Vzz holds 0.62 electrons, and the two across it 0.78 each on average. These counts move charge from anions to cations, so they compare only between sites with like neighbours, and to about 0.03 electron. In our tests an imbalance of under 0.2 electron followed the gradient poorly.", "At La and Ni, a coarser mesh of k-points may change the gradient by up to a quarter, or by 0.04 × 10²¹ V/m² where it is small."]}, "run_times": {"this_property": ["Our DFT code, r²SCAN single point with electric field gradients (8 atoms, 2,700 k-points): 10 s on 16 vCPUs (AMD EPYC).", "Our DFT code, r²SCAN single point with electric field gradients (8 atoms, 1,210 k-points): 13 s on 4 vCPUs (AMD EPYC).", "Our DFT code, r²SCAN single point (8 atoms, 576 k-points): 12 s on 4 vCPUs (AMD EPYC).", "Together these used 4.3 vCPU-minutes."]}}